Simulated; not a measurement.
{"formula": "Nb3Rh4Zn", "space_group": "Pmma", "property": "plasma frequency and Fermi velocity", "method": {"name": "r²SCAN", "program": "The DFT code and BoltzTraP2 26.3.1", "known_error": "In our tests on 28 metals, its plasma frequencies missed the measured ones by 13% in the median and were mostly too high, most of all in the magnets Fe and FeSn, at 1.7 and 2.6 times the measured."}, "notes": ["BoltzTraP2 interpolated the bands from 1026 irreducible k-points. The sums over the Fermi surface are at 300 K, without spin–orbit coupling. The plasma frequency is Drude's, unscreened. All electrons are taken to have one mean free path λ, which isn't calculated. Correlations that make electrons heavier are left out."], "structure": {"cell": {"a": 9.036, "b": 5.665, "c": 4.729}, "sites": [["Nb", "2a", 0, 0, 0], ["Nb", "2e", 0.25, 0, 0.3887], ["Nb", "2f", 0.25, 0.5, 0.3595], ["Rh", "4h", 0, 0.2534, 0.5], ["Rh", "4k", 0.25, 0.2572, 0.8726], ["Zn", "2b", 0, 0.5, 0]], "relaxed_in": "r²SCAN", "starting_structure": "a calculated one from the Alexandria database"}, "values": {"plasma_frequency_eV": 3.17, "rms_fermi_velocity_1e5_m_per_s": 3.2, "resistivity_times_mean_free_path_1e-16_ohm_m2": 16.8, "lowest_plasma_frequency_eV": 3.07, "highest_plasma_frequency_eV": 3.31, "resistivity_times_mean_free_path_along_best_axis_1e-16_ohm_m2": 15.9, "resistivity_times_mean_free_path_along_worst_axis_1e-16_ohm_m2": 18.3}, "ground_state": {"method": "r²SCAN", "program": "dft", "energy_above_hull_meV_per_atom": 59, "magnetic_order": "none"}, "notes_on_the_results": {"notes": ["The plasma frequency is 3.31 eV along c, 3.14 along b and 3.07 along a, with a root mean square of 3.17. On their own k-mesh, these sums have 0.57 states per eV and atom at the Fermi level.", "The resistivity times λ is 15.9 × 10⁻¹⁶ Ω m² along c, 16.5 along b and 18.3 along a, with a harmonic mean of 16.8."]}, "run_times": {"this_property": ["r²SCAN single point with band energies, 8 runs (16 atoms, 180 k-points): from 17 s (bands at 165 k-points) to 45 s (bands at 320 k-points) on 16 vCPUs, summing to 4.2 min.", "BoltzTraP2, band interpolation and Boltzmann transport, 4 runs (16 atoms): from 2 s (9 bands, 69 irreducible k-points) to 8 s (10 bands, 1,026 irreducible k-points) on 4 vCPUs (AMD EPYC), summing to 17 s.", "Together these used 68 vCPU-minutes."]}}